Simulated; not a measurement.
{"formula": "Cs2SO4", "space_group": "Pnma", "property": "point defect", "of": {"defect": "C on O's site", "site": ["O", "4c", 0.4376, 0.25, 0.5881]}, "method": {"name": "r²SCAN supercell at one k-point, searched from several starting structures in PBEsol, corrected for its size, and set against HSE06's band edges", "program": "VASP 6.6.1, with our DFT code for the band edges and the permittivity, and pydefect 0.10.1 for the correction", "known_error": "Twenty-four acceptors' levels were 0.26 eV from measured ones on average, and mostly too deep; formation energies were 0.5 eV off for Schottky and Frenkel pairs, nearly all in halides, and a like calculation of neutral oxygen vacancies was 0.8 eV off."}, "notes": ["The remaining notes are on the crystal's structure and ground state.", "The gap in r²SCAN is typically 20 to 30% too narrow, by our tests."], "caution": "Some of these results are doubtful; see the notes after them.", "values": {"stable_charges": null, "transition_levels": null, "formation_energy_with_fermi_level_at_valence_band_top_eV": null, "formation_energy_with_fermi_level_in_mid_gap_eV": null}, "structure": {"cell": {"a": 8.279, "b": 6.259, "c": 10.962}, "sites": [["Cs", "4c", 0.0121, 0.25, 0.1982], ["Cs", "4c", 0.3264, 0.25, 0.9086], ["S", "4c", 0.2587, 0.25, 0.5828], ["O", "4c", 0.2026, 0.25, 0.4536], ["O", "4c", 0.4376, 0.25, 0.5881], ["O", "8d", 0.1949, 0.056, 0.6448]], "relaxed_in": "r²SCAN", "starting_structure": "a measured one from the Crystallography Open Database"}, "ground_state": {"method": "r²SCAN", "program": "our DFT code", "energy_above_hull_meV_per_atom": 0, "magnetic_order": "none"}, "notes_on_the_results": {"notes": ["Charges from +4 to −2 were calculated, in a supercell of 56 atoms whose images lie 10.4 Å apart. There, at one mean-value k-point, away from Γ, VASP relaxed 27 defect structures with PBEsol, and then, with r²SCAN, the best at each charge that the defect held. A relaxation stops, often at its first step in the second functional, once it is predicted to gain under 4 meV more in the first or 8 meV in the second, and that gain is counted. One that runs out of steps may have up to 50 meV left. The size correction (after Kumagai and Oba) uses a static permittivity of 6.4 to 7.0 by axis. Of three sites it is on the one that is lowest at a charge of −2, by 0.20 and 0.26 eV in PBEsol. Its other charges were started only there, and on another site its levels may differ.", "The band edges are HSE06's, by our DFT code, 7.0 eV apart. Aligned by the mean electrostatic potential, HSE06's valence-band top lies 0.84 eV below r²SCAN's, and its conduction-band bottom 0.15 eV above r²SCAN's, whose gap is 6.03 eV with the supercell's settings. Unless it is said below, a deep level stays put while those edges move, so its depth changes by that edge's shift.", "The defect's levels aren't settled, since at a charge of +4 the whole cell rearranged. Started from the same rearrangement, the perfect supercell gains nothing that matters in PBEsol, so the rearrangement is the defect's own, and reaches too far for this cell.", "The study goes on without counting those runs of the defect, so none of the numbers below is settled. That leaves no calculated state at a charge of +4, though one there may be stable. It may lie far lower, so any formation energy below may be far too high, and any charge beyond those that were calculated is a guess. As the Fermi level rises through the gap, the defect's charge goes from +3 to +2, then +1, then 0, then −1, then −2. (+3/+2) lies 0.06 eV above the valence-band top and 6.96 eV below the conduction-band bottom. (+2/+1) lies 1.31 eV above the valence-band top and 5.71 eV below the conduction-band bottom. (+1/0) lies 3.16 eV above the valence-band top and 3.86 eV below the conduction-band bottom. (0/−1) isn't settled: it comes out 4.80 eV above the valence-band top and 2.22 eV below the conduction-band bottom, but would move towards the trapped hole's level by as much as that one is too deep. The crossing (0/−2) doesn't depend on that, and lies 5.52 eV above the valence-band top. (−1/−2) lies 6.23 eV above the valence-band top and 0.79 eV below the conduction-band bottom: its hole traps itself on and around one C (one with 1 O neighbour). That comes from the closed shell's own orbital, counted from the band edge, which avoids the self-interaction that spreads such a carrier. This level moves with that edge, so HSE06's shift is no part of its depth. In our tests a carrier that spreads this far over its neighbours came out 0.2 to 0.3 eV too deep in a cell of the usual size.", "At a charge of −2, it has 1 O at 1.41 Å and 1 S at 1.63 Å, where O had 1 S at 1.48 Å, and lies 1.2 Å off the site, and one S atom has moved 0.8 Å off its site. At a charge of 0, it has 1 O at 1.20 Å, where O had 1 S at 1.48 Å (of which 1 S is now 2.15 Å away), and lies 0.6 Å off the site, and 2 O atoms have moved 1.0 to 1.2 Å off their sites. At a charge of +1, with one unpaired electron and 80% of the atoms' spin on one S and two O, it has 1 O at 1.15 Å, where O had 1 S at 1.48 Å (of which 1 S is now 2.48 Å away), and lies 0.4 Å off the site, and one O atom has moved 1.8 Å towards the defect's site. At a charge of +2, it has 2 O at 1.27 to 1.39 Å, where O had 1 S at 1.48 Å (of which 1 S is now 2.80 Å away), and lies 2.1 Å off the site, and 2 O atoms have moved 2.0 to 2.2 Å off their sites. At a charge of +3, with one unpaired electron and 77% of the atoms' spin on one C and one O, it has 2 O at 1.21 to 1.30 Å, where O had 1 S at 1.48 Å (of which 1 S is now 3.43 Å away), and lies 2.5 Å off the site, and 2 O atoms have moved 1.8 to 2.3 Å off their sites. At a charge of −1 the defect has the trapped hole. 33% of its orbital is on one C, with 48% in all on three O and 7% on one S nearby. The C's bond to O, of 1.41 Å, shortens by 0.06 Å. Farther out, one Cs at 3.41 Å moves most, by 0.36 Å outwards.", "Formation energy, not settled: 4.24 eV with the Fermi level in mid-gap (−0.29 eV at the valence-band top and 1.24 eV at the conduction-band bottom), under the conditions of growth that favour the defect most, with chemical potentials, counted from the elements at 0 K, of 0.00 eV for C and −2.56 eV for O, in equilibrium with elemental C, solid Cs₂S₂ from the Materials Project and solid Cs₂CO₃ from the Materials Project. Where the energy is below zero, the defect would form until it had moved the Fermi level.", "At a charge of +1 the defect can capture an electron from the conduction-band bottom, which frees 3.86 eV. Its luminescence isn't settled, since its levels aren't, so these numbers are only for information. The atoms then move, by 6.5 amu^½ Å in mass-weighted distance, and give 1.10 eV to phonons, so the emission peaks at 2.76 eV. Of that relaxation, 0.47 eV is the correction for the cell's size, mostly for the ions' polarisation beyond it. The motion and its forces are only those within the cell. By the forces that set off that motion, the phonons' mean energy is 97 meV, and so the Huang–Rhys factor is 11. That makes the band 0.77 eV wide at half its height in the cold, and 0.79 eV at 300 K. The two states' parabolas cross 1.7 eV up, which is the classical barrier to capture without light. Any error in HSE06's gap passes into these energies.", "At a charge of +4 at least one starting structure didn't settle, or rearranged the whole cell, and is left out. That near the valence-band top, and at so high a charge, (+3/+2) may not lie in the gap at all, given the error of the correction for the cell's size.", "These further numbers aren't settled. A state at a charge of +4 isn't counted, since the whole cell rearranged. If it is counted, then by r²SCAN's own states, at +4, +3, +2, +1, 0, −1 and −2, without the trapped one, (+4/+2) lies 0.17 eV above the valence-band top.", "At a charge of +2 and +3 it has moved so far that it is really an interstitial beside a vacancy. Only the nearest neighbours are listed, so longer bonds may be left out.", "The remaining notes are on the crystal's structure and ground state.", "Learned potentials relaxed some other structures of this formula and put them higher, and DFT didn't calculate them, so one may still be lower."]}, "run_times": {"this_property": ["Our DFT code, r²SCAN single point (28 atoms, 24 k-points): 21 s on 4 vCPUs (Intel Xeon).", "Our DFT code, HSE06 single point with band energies (28 atoms, 12 k-points, bands at 1 k-point): 99 s on 16 vCPUs (Intel Xeon).", "Our DFT code, r²SCAN single point with band energies (28 atoms, 54 k-points, bands at 4 k-points): 9 s on 16 vCPUs (AMD EPYC).", "Our DFT code, r²SCAN DFPT Γ-point phonons, permittivity and Born charges with their ground state (28 atoms, 24 k-points, further k-points of its own for the field's response): 76 s on 16 vCPUs (AMD EPYC).", "pydefect, finite-size charge corrections, 35 runs: 2 to 5 s each on 4 vCPUs, summing to 87 s.", "Its runs, timed or not, include those on the perfect crystal, and any on an element, but not those behind its hull of competing phases."]}}